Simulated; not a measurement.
{"material": "amorphous SiO₂/largely crystalline HfO₂ with an oxide layer of 75% Na and 25% Tb", "family": "dipole layers between amorphous silica and largely crystalline hafnia", "design": {"dopant": "Na", "codopant": "Tb", "share": 25}, "added_cations_1e14_per_cm2": {"Na": 5.44, "Tb": 1.81}, "method": "Learned potentials made this structure. NEP89 quenched the two films, and PET-MAD relaxed them, and then, with every mass set to 25 u, melted the middle of the stack at 5000 K, held it at 3200 K for 4.5 ps, cooled it to 1400 K in 9 ps and then to 100 K, and relaxed it. r²SCAN in our DFT code at 500 eV (PAW, Γ point, dipole correction) then relaxed it for up to 12 steps, towards 0.12 eV/Å. Atoms tagged 0 stayed where the potentials put them, and those tagged 2 moved as one body. The undoped stacks' and crystalline oxides' values were calculated beforehand in our DFT code, with the same PAW files. A threshold shift is the vacuum step of a blank, which is the same stack with a layer of HfO₂, less this stack's. The learned potential is poor for open 4f shells, so it melted Y in place of Tb, and only the DFT relaxation tells the two apart. There Tb is trivalent, with its 4f electrons held in the core, so their levels are left out of the gap.", "check_against_measurements": "This method missed its check: for six elements, differences between mean shifts were 0.32 V off, where 0.25 was allowed and predicting no change gives 0.44. That supports a large change's direction, and not its size. The other quantities are unchecked. No measured shift was compared for Na. No measured shift was compared for Tb.", "limits": "There is no silicon channel, gate metal or fixed charge, and the layer was put at the interface by hand. The potentials have no explicit long-range electrostatics. PET-MAD's energies favour large dipoles more than r²SCAN's do, so it probably exaggerates differences between layers. The slab's free faces can set its gap. The melt's height is fixed by an assumed volume for each oxide, which the added thickness mostly repeats.", "note": "This is one small glass. Its step scatters from glass to glass by 0.6 to 1.2 V, depending on the layer, so only the mean of many is a prediction. A state's shares are as our DFT code divides it among the atoms, and another division would give other shares.", "caution": "Some of these results are doubtful; see the notes after them.", "zero_of_the_shifts": "The blank only adds HfO₂ to HfO₂, which should shift nothing, yet its vacuum step lies 0.26 ± 0.05 V from that of the stack with no layer, for an unknown cause. So the zero of these shifts is unsure by about that much, and those from the blank were mostly more negative than the measured ones.", "threshold_shift_of_all_cells_V": {"mean": -1.317, "standard_error": 0.083, "cells": 126, "mean_from_the_stack_with_no_layer": -1.059}, "r2SCAN": {"vacuum_step_hafnia_less_silica_eV": -1.062, "slab_gap_eV": 3.972, "highest_filled_state_shares": {"Si": 0.04, "O": 0.93, "Hf": 0.0, "Na": 0.01, "Tb": 0.01}, "lowest_empty_state_shares": {"Si": 0.0, "O": 0.39, "Hf": 0.61, "Na": 0.0, "Tb": 0.0}, "threshold_shift_V": -0.357, "largest_force_left_eV_per_angstrom": 0.097, "dopants": {"Na": {"effective_coordination_number": 3.57, "oxygen_bond_angstrom": 2.349, "share_of_its_oxygens_on_Si": 0.75, "share_of_its_oxygens_on_Hf": 0.35}, "Tb": {"effective_coordination_number": 4.37, "oxygen_bond_angstrom": 2.185, "share_of_its_oxygens_on_Si": 0.89, "share_of_its_oxygens_on_Hf": 0.22}}, "Si_O_Si_bridges": 41, "oxygens_on_one_Si": 14, "O_O_bonds": 0}, "structure_from_the_learned_potentials": {"cell_angstrom": [10.5, 10.5, 28.0], "elements": "Si O O Si Si Si Si O O Si Si O Si O O O O O O Si O O Si O O O O Si O Si O Si O O O O O O Si O O O Si O Si O Si Si O Si O Si Si O O Si O O O O O O O Si O Si O O O O O O O O O Hf Hf Hf O O O Hf O Hf O Hf O Hf Hf Hf O O O Hf O O Hf Hf O O Hf Hf O O O Hf O O Hf O O Hf O O O O O Hf Hf O O Hf O O Hf O O Hf Hf O O O O O O O O O O O Hf O O O Na Na Na O Na O O O Tb Tb O O Na Na", "tags": "00011000001101010111011001100101111101110100111110001101111001001010101012121222221222212211211211212121112211121121212211221222211121121121112211111111111111", "positions_angstrom": [[0.76, 0.581, 5.72], [4.452, 4.374, 7.886], [8.65, 3.185, 6.61], [4.197, 2.603, 10.903], [9.942, 4.811, 10.334], [4.683, 7.5, 6.42], [5.706, 1.906, 5.813], [0.191, 9.733, 6.427], [2.17, 0.05, 5.068], [8.631, 1.666, 6.02], [6.189, 6.88, 10.444], [4.642, 6.822, 10.017], [9.533, 9.768, 7.57], [8.912, 10.235, 14.445], [4.379, 6.017, 5.807], [0.211, 3.537, 11.047], [1.183, 1.844, 6.646], [1.845, 0.126, 10.644], [8.55, 5.067, 11.033], [10.197, 2.339, 12.065], [5.341, 3.475, 5.548], [5.645, 10.066, 9.137], [5.399, 4.631, 12.606], [3.704, 10.429, 7.323], [3.813, 7.754, 7.776], [6.527, 8.368, 11.03], [0.327, 6.175, 10.539], [9.352, 4.511, 7.213], [2.787, 3.875, 5.91], [0.479, 6.858, 14.363], [4.206, 8.718, 5.43], [8.351, 0.018, 15.91], [10.261, 9.96, 9.005], [5.54, 3.242, 11.59], [8.783, 2.806, 12.68], [6.723, 0.401, 11.549], [7.197, 1.58, 5.27], [7.114, 6.744, 9.088], [3.174, 4.389, 8.92], [5.176, 8.412, 15.453], [8.646, 0.603, 7.263], [3.457, 3.963, 10.43], [1.56, 3.396, 6.857], [2.054, 3.38, 8.402], [3.297, 7.182, 9.228], [0.751, 2.008, 13.205], [1.021, 7.425, 11.309], [2.999, 0.116, 11.824], [2.279, 7.871, 10.319], [7.62, 7.162, 7.569], [9.89, 1.242, 5.027], [4.726, 0.668, 8.353], [5.822, 9.857, 10.785], [3.454, 1.699, 12.012], [8.622, 8.436, 7.566], [0.289, 10.222, 10.507], [6.236, 5.849, 11.729], [4.272, 1.675, 9.56], [3.963, 4.98, 13.12], [9.582, 4.357, 8.809], [0.354, 4.46, 6.578], [0.063, 8.804, 11.346], [4.675, 0.869, 5.093], [4.265, 4.461, 6.262], [9.908, 0.922, 11.186], [3.661, 10.243, 5.698], [2.503, 5.838, 8.832], [8.454, 5.859, 6.984], [1.306, 7.061, 12.88], [5.608, 1.663, 7.43], [6.45, 4.31, 13.795], [6.298, 7.531, 6.682], [0.685, 8.31, 15.204], [6.546, 1.545, 22.97], [7.49, 8.539, 19.234], [5.108, 1.544, 21.445], [6.11, 1.749, 17.489], [10.364, 5.039, 21.44], [6.221, 10.293, 21.158], [8.991, 5.038, 22.909], [3.695, 6.799, 20.965], [10.358, 1.543, 21.442], [2.275, 5.008, 19.038], [5.106, 8.545, 21.45], [3.693, 10.297, 20.962], [7.694, 10.292, 22.543], [8.953, 3.284, 20.957], [3.499, 6.638, 18.852], [7.696, 6.791, 22.543], [7.697, 3.288, 22.541], [1.946, 7.014, 17.622], [2.061, 3.405, 17.174], [3.735, 8.549, 22.922], [0.83, 5.091, 17.466], [4.825, 3.342, 17.3], [8.946, 6.794, 20.958], [3.622, 10.417, 18.846], [8.623, 10.144, 18.878], [1.294, 8.544, 22.97], [10.098, 5.008, 19.248], [2.444, 6.794, 22.547], [8.78, 3.291, 18.818], [6.23, 3.292, 21.149], [10.086, 1.533, 19.271], [1.628, 0.903, 15.858], [3.411, 3.308, 18.778], [0.98, 3.291, 21.15], [6.552, 5.04, 22.97], [0.887, 1.696, 17.49], [1.083, 5.643, 15.292], [4.658, 6.452, 17.258], [2.446, 3.291, 22.544], [2.351, 1.575, 18.918], [10.09, 3.331, 17.271], [0.973, 6.793, 21.157], [4.512, 8.498, 19.112], [0.971, 10.294, 21.156], [8.579, 6.814, 18.844], [2.442, 10.295, 22.546], [8.987, 8.544, 22.913], [7.162, 6.708, 17.317], [5.862, 8.366, 17.173], [3.737, 1.544, 22.919], [3.702, 3.29, 20.961], [6.15, 5.016, 17.775], [6.222, 6.794, 21.159], [1.3, 5.041, 22.97], [10.358, 8.544, 21.442], [5.113, 5.041, 21.446], [2.002, 9.7, 17.953], [7.555, 5.053, 19.242], [9.916, 6.729, 17.316], [8.943, 10.294, 20.956], [4.827, 5.011, 19.354], [4.863, 1.628, 19.307], [6.547, 8.543, 22.973], [2.483, 10.036, 13.208], [10.105, 8.628, 19.139], [1.294, 1.547, 22.971], [7.554, 1.383, 18.828], [0.624, 8.429, 17.284], [4.969, 10.471, 17.32], [3.74, 5.042, 22.915], [8.987, 1.538, 22.915], [4.004, 6.54, 14.82], [7.545, 2.293, 10.65], [2.201, 3.758, 13.882], [7.674, 9.406, 16.898], [3.702, 10.097, 15.249], [7.345, 3.443, 17.338], [9.707, 0.162, 16.973], [9.453, 6.607, 13.916], [8.343, 4.947, 13.104], [0.652, 0.062, 14.235], [7.222, 1.184, 15.85], [4.287, 9.771, 11.323], [6.99, 1.732, 13.554], [8.17, 9.067, 12.617]]}, "structure_after_r2SCAN": {"cell_angstrom": [10.5, 10.5, 28.0], "elements": "Si O O Si Si Si Si O O Si Si O Si O O O O O O Si O O Si O O O O Si O Si O Si O O O O O O Si O O O Si O Si O Si Si O Si O Si Si O O Si O O O O O O O Si O Si O O O O O O O O O Hf Hf Hf O O O Hf O Hf O Hf O Hf Hf Hf O O O Hf O O Hf Hf O O Hf Hf O O O Hf O O Hf O O Hf O O O O O Hf Hf O O Hf O O Hf O O Hf Hf O O O O O O O O O O O Hf O O O Na Na Na O Na O O O Tb Tb O O Na Na", "tags": "00011000001101010111011001100101111101110100111110001101111001001010101012121222221222212211211211212121112211121121212211221222211121121121112211111111111111", "positions_angstrom": [[0.76, 0.581, 5.72], [4.452, 4.374, 7.886], [8.65, 3.185, 6.61], [4.313, 2.595, 10.918], [9.939, 4.971, 10.28], [4.683, 7.5, 6.42], [5.706, 1.906, 5.813], [0.191, 9.733, 6.427], [2.17, 0.05, 5.068], [8.631, 1.666, 6.02], [6.217, 6.892, 10.421], [4.657, 6.87, 10.037], [9.533, 9.768, 7.57], [8.899, 10.268, 13.879], [4.379, 6.017, 5.807], [0.344, 3.807, 11.015], [1.183, 1.844, 6.646], [2.002, 0.209, 10.418], [8.573, 5.141, 11.049], [10.362, 2.517, 11.924], [5.341, 3.475, 5.548], [5.658, 9.997, 8.993], [5.45, 4.671, 12.589], [3.704, 10.429, 7.323], [3.813, 7.754, 7.776], [6.629, 8.387, 10.932], [0.191, 6.43, 10.267], [9.352, 4.511, 7.213], [2.787, 3.875, 5.91], [0.438, 6.935, 13.951], [4.206, 8.718, 5.43], [8.326, 0.062, 15.327], [10.306, 9.98, 8.957], [5.641, 3.259, 11.608], [8.916, 2.858, 12.538], [6.84, 0.511, 11.199], [7.197, 1.58, 5.27], [7.112, 6.698, 9.059], [3.191, 4.362, 8.939], [5.246, 8.571, 14.777], [8.646, 0.603, 7.263], [3.529, 3.917, 10.429], [1.56, 3.396, 6.857], [2.054, 3.38, 8.402], [3.331, 7.186, 9.207], [0.923, 2.139, 13.039], [1.017, 7.558, 11.09], [3.118, 0.089, 11.63], [2.288, 7.993, 10.155], [7.62, 7.162, 7.569], [9.89, 1.242, 5.027], [4.726, 0.668, 8.353], [5.942, 9.866, 10.62], [3.613, 1.628, 12.006], [8.622, 8.436, 7.566], [0.421, 10.364, 10.382], [6.256, 5.874, 11.699], [4.341, 1.66, 9.573], [3.982, 4.968, 13.026], [9.582, 4.357, 8.809], [0.354, 4.46, 6.578], [0.17, 8.993, 11.296], [4.675, 0.869, 5.093], [4.265, 4.461, 6.262], [10.118, 1.142, 10.978], [3.661, 10.243, 5.698], [2.537, 5.82, 8.904], [8.454, 5.859, 6.984], [1.404, 7.038, 12.58], [5.608, 1.663, 7.43], [6.472, 4.427, 13.82], [6.298, 7.531, 6.682], [0.708, 8.366, 14.751], [6.47, 1.625, 22.331], [7.376, 8.606, 18.604], [5.032, 1.624, 20.805], [6.052, 1.829, 16.865], [10.287, 5.119, 20.801], [6.144, 10.372, 20.518], [8.915, 5.118, 22.269], [3.618, 6.879, 20.325], [10.282, 1.623, 20.802], [2.235, 5.073, 18.44], [5.03, 8.625, 20.81], [3.616, 10.377, 20.322], [7.617, 10.372, 21.903], [8.876, 3.363, 20.317], [3.464, 6.726, 18.216], [7.62, 6.871, 21.903], [7.621, 3.368, 21.901], [1.882, 7.047, 17.029], [1.993, 3.478, 16.551], [3.659, 8.629, 22.283], [0.761, 5.162, 16.932], [4.751, 3.4, 16.628], [8.87, 6.873, 20.318], [3.595, 10.487, 18.238], [8.524, 10.204, 18.266], [1.218, 8.624, 22.33], [10.009, 5.076, 18.642], [2.367, 6.873, 21.907], [8.687, 3.364, 18.182], [6.153, 3.372, 20.51], [10.024, 1.62, 18.65], [1.717, 0.795, 15.506], [3.372, 3.39, 18.144], [0.904, 3.371, 20.51], [6.476, 5.12, 22.33], [0.829, 1.786, 16.946], [0.896, 5.629, 14.811], [4.602, 6.588, 16.598], [2.369, 3.371, 21.904], [2.316, 1.652, 18.316], [10.008, 3.413, 16.65], [0.896, 6.873, 20.517], [4.493, 8.569, 18.505], [0.894, 10.374, 20.516], [8.472, 6.888, 18.214], [2.365, 10.374, 21.907], [8.911, 8.623, 22.273], [7.127, 6.775, 16.621], [5.82, 8.43, 16.527], [3.66, 1.624, 22.279], [3.625, 3.37, 20.321], [6.076, 5.094, 17.037], [6.145, 6.874, 20.519], [1.224, 5.121, 22.33], [10.281, 8.624, 20.803], [5.036, 5.121, 20.806], [1.953, 9.645, 17.611], [7.458, 5.124, 18.546], [9.855, 6.817, 16.747], [8.867, 10.374, 20.316], [4.781, 5.097, 18.673], [4.823, 1.732, 18.666], [6.471, 8.622, 22.333], [2.486, 9.918, 12.914], [9.992, 8.703, 18.56], [1.218, 1.627, 22.331], [7.493, 1.462, 18.207], [0.59, 8.498, 16.788], [4.947, 10.531, 16.706], [3.664, 5.122, 22.275], [8.91, 1.618, 22.276], [3.797, 7.003, 13.994], [7.746, 2.401, 10.373], [2.318, 3.764, 13.995], [7.677, 9.436, 16.305], [3.838, 10.328, 14.677], [7.288, 3.504, 16.681], [9.67, 0.258, 16.372], [9.417, 6.868, 13.452], [8.433, 4.927, 13.153], [0.648, 0.088, 13.843], [7.191, 1.215, 15.272], [4.426, 9.748, 11.217], [7.078, 1.66, 13.08], [8.341, 8.658, 12.463]]}, "notes_on_the_results": {"known_limit": "Where our DFT code holds a lanthanide's 4f shell in the core, it uses pslibrary's PAW files with an added f projector. That projector was set by agreement with VASP, so a repeat in VASP isn't wholly independent. "}, "run_times": ["melt and quench of 2 cells with the learned potential PET-MAD, 64 runs (158 atoms): 2,491 to 6,196 s each on 4 vCPUs (AMD EPYC, Intel Xeon).", "r²SCAN relaxation in our DFT code, 127 runs (158 atoms): 100 to 1,220 s each on 16 vCPUs (AMD EPYC, Intel Xeon).", "HSE06 single point in our DFT code, 4 runs (158 atoms): 748 to 918 s each on 16 vCPUs (Intel Xeon)."]}